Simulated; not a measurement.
{"material": "amorphous SiO₂/largely crystalline HfO₂ with an oxide layer of 75% B and 25% In", "family": "dipole layers between amorphous silica and largely crystalline hafnia", "design": {"dopant": "B", "codopant": "In", "share": 25}, "added_cations_1e14_per_cm2": {"B": 5.44, "In": 1.81}, "method": "Learned potentials made this structure. NEP89 quenched the two films, and PET-MAD relaxed them, and then, with every mass set to 25 u, melted the middle of the stack at 5000 K, held it at 3200 K for 4.5 ps, cooled it to 1400 K in 9 ps and then to 100 K, and relaxed it. r²SCAN at 500 eV (PAW, Γ point, dipole correction) then relaxed it for up to 12 steps, towards 0.12 eV/Å. Atoms tagged 0 stayed where the potentials put them, and those tagged 2 moved as one body. The undoped stacks' and crystalline oxides' values were calculated beforehand in the DFT code, with the same PAW files. A threshold shift is the vacuum step of a blank, which is the same stack with a layer of HfO₂, less this stack's.", "check_against_measurements": "This method missed its check: for six elements, differences between mean shifts were 0.32 V off, where 0.25 was allowed and predicting no change gives 0.44. That supports a large change's direction, and not its size. The other quantities are unchecked. No measured shift was compared for B. No measured shift was compared for In.", "limits": "There is no silicon channel, gate metal or fixed charge, and the layer was put at the interface by hand. The potentials have no explicit long-range electrostatics. PET-MAD's energies favour large dipoles more than r²SCAN's do, so it probably exaggerates differences between layers. The slab's free faces can set its gap. The melt's height is fixed by an assumed volume for each oxide, which the added thickness mostly repeats.", "note": "This is one small glass. Its step scatters from glass to glass by 0.6 to 1.2 V, depending on the layer, so only the mean of many is a prediction. A state's shares are as the DFT code divides it among the atoms, and another division would give other shares.", "zero_of_the_shifts": "The blank only adds HfO₂ to HfO₂, which should shift nothing, yet its vacuum step lies 0.26 ± 0.05 V from that of the stack with no layer, for an unknown cause. So the zero of these shifts is unsure by about that much, and those from the blank were mostly more negative than the measured ones. This layer's mean shift is negative from the blank and positive from the stack with no layer, so the calculation doesn't show which way it moves a threshold.", "threshold_shift_of_all_cells_V": {"mean": -0.153, "standard_error": 0.076, "cells": 126, "mean_from_the_stack_with_no_layer": 0.111}, "r2SCAN": {"vacuum_step_hafnia_less_silica_eV": -1.855, "slab_gap_eV": 3.294, "highest_filled_state_shares": {"O": 0.94, "Si": 0.0, "Hf": 0.03, "B": 0.02, "In": 0.0}, "lowest_empty_state_shares": {"O": 0.49, "Si": 0.01, "Hf": 0.16, "B": 0.01, "In": 0.32}, "threshold_shift_V": 0.237, "largest_force_left_eV_per_angstrom": 0.133, "dopants": {"B": {"effective_coordination_number": 3.1, "oxygen_bond_angstrom": 1.388, "share_of_its_oxygens_on_Si": 0.12, "share_of_its_oxygens_on_Hf": 0.82}, "In": {"effective_coordination_number": 4.54, "oxygen_bond_angstrom": 2.112, "share_of_its_oxygens_on_Si": 0.6, "share_of_its_oxygens_on_Hf": 0.6}}, "Si_O_Si_bridges": 43, "oxygens_on_one_Si": 10, "O_O_bonds": 0}, "structure_from_the_learned_potentials": {"cell_angstrom": [10.5, 10.5, 29.0], "elements": "O O O O O O Si Si O Si Si O Si Si O O O Si O O O O O Si O Si O O O O O O Si O O Si Si Si O Si O O O O Si O O O Si O O Si Si Si O Si O O O Si O Si O O O Si O O O Si O O O Hf O Hf O O Hf O O O O O Hf Hf O O O O O O Hf O Hf O O O O Hf O O O O O O Hf Hf Hf Hf O O Hf O O O Hf Hf O O O Hf O O O Hf Hf Hf O Hf O O O Hf Hf O O Hf O O O O O Hf O O O O B B O B B O O B In O O O O B O In", "tags": "01001011010111000000111110000110010111011001010100001110001000111111111121122112221212221211211211112221111212112222212221212222212112111211211111111111111111111111", "positions_angstrom": [[6.141, 8.973, 7.552], [0.033, 2.922, 12.09], [9.391, 1.949, 9.311], [10.166, 5.298, 6.505], [0.919, 7.665, 10.047], [6.963, 2.756, 8.664], [8.32, 3.201, 9.43], [2.005, 9.072, 12.705], [1.742, 6.793, 5.733], [4.36, 8.568, 10.695], [8.683, 5.002, 7.112], [9.102, 0.599, 11.413], [7.523, 3.672, 12.525], [5.486, 7.297, 15.481], [5.403, 3.307, 6.706], [3.148, 7.397, 7.91], [1.824, 9.548, 8.234], [3.17, 6.574, 6.506], [3.683, 3.306, 8.684], [4.172, 9.455, 9.301], [5.656, 9.008, 11.569], [8.298, 2.388, 13.222], [9.058, 7.221, 11.16], [3.492, 3.388, 10.353], [4.465, 7.019, 10.292], [0.199, 6.823, 6.256], [8.494, 9.266, 6.828], [4.538, 7.1, 5.777], [6.724, 8.22, 5.256], [3.532, 1.927, 11.05], [1.397, 4.61, 13.753], [7.877, 6.436, 6.89], [0.592, 8.653, 8.822], [2.146, 4.028, 10.994], [10.077, 9.801, 9.305], [9.053, 0.428, 9.792], [0.161, 7.145, 11.376], [6.241, 8.782, 13.079], [7.638, 0.006, 9.066], [7.834, 6.501, 11.924], [5.152, 8.016, 14.089], [3.407, 5.007, 6.757], [8.854, 4.558, 8.685], [0.354, 5.588, 11.676], [5.357, 8.448, 6.194], [8.129, 5.153, 12.814], [4.016, 9.436, 6.537], [2.321, 2.262, 13.535], [8.147, 7.855, 6.046], [7.968, 3.675, 6.426], [6.979, 1.038, 6.718], [7.304, 10.127, 7.539], [3.034, 1.26, 12.477], [5.332, 5.696, 10.162], [6.913, 10.069, 13.732], [4.506, 4.257, 7.673], [0.11, 7.644, 7.658], [5.345, 5.358, 8.586], [7.353, 7.592, 12.999], [3.329, 9.028, 7.985], [9.567, 7.525, 5.278], [6.842, 2.643, 7.054], [7.814, 3.418, 10.941], [10.24, 0.853, 13.807], [3.115, 8.505, 11.703], [9.615, 1.646, 12.561], [4.685, 4.388, 10.86], [2.421, 8.909, 14.261], [6.769, 6.046, 10.798], [1.052, 4.22, 12.188], [0.663, 8.156, 12.553], [1.86, 0.12, 12.226], [10.403, 3.622, 23.742], [1.52, 4.938, 15.689], [5.534, 8.071, 19.125], [10.401, 10.312, 22.217], [5.152, 9.194, 21.929], [6.956, 5.578, 20.078], [5.136, 6.262, 19.578], [5.151, 6.472, 21.73], [5.152, 3.942, 21.92], [6.9, 3.623, 23.739], [0.452, 3.227, 16.188], [8.651, 9.197, 21.924], [5.119, 1.384, 19.635], [6.901, 5.061, 22.21], [10.404, 6.428, 23.682], [10.399, 1.179, 23.694], [6.821, 2.471, 19.624], [1.65, 9.192, 21.925], [10.442, 5.294, 20.133], [9.993, 6.233, 15.581], [1.651, 7.72, 23.314], [3.586, 0.022, 20.145], [3.069, 3.86, 18.367], [8.652, 3.947, 21.928], [4.219, 6.853, 16.372], [7.352, 3.565, 16.889], [10.293, 8.477, 16.348], [6.763, 9.213, 18.15], [5.159, 1.221, 21.733], [8.651, 6.475, 21.727], [3.398, 8.868, 23.744], [6.81, 10.427, 20.036], [6.598, 8.197, 16.293], [10.333, 0.368, 19.996], [5.48, 4.055, 16.322], [1.651, 2.473, 23.318], [8.83, 6.359, 19.602], [5.151, 7.721, 23.316], [8.456, 10.415, 18.118], [1.698, 10.05, 18.37], [10.404, 5.059, 22.21], [3.402, 6.426, 23.686], [1.656, 6.469, 21.728], [10.4, 8.87, 23.741], [3.401, 10.306, 22.216], [10.384, 9.598, 18.008], [6.901, 6.429, 23.685], [6.902, 8.87, 23.742], [8.652, 1.227, 21.733], [1.861, 1.002, 19.639], [1.653, 3.94, 21.924], [1.332, 2.505, 18.319], [3.403, 3.62, 23.741], [3.402, 5.058, 22.211], [8.651, 7.725, 23.312], [5.153, 2.475, 23.315], [3.404, 1.178, 23.685], [8.402, 1.31, 19.586], [1.648, 1.22, 21.735], [0.017, 7.783, 19.235], [3.306, 5.294, 20.042], [6.902, 10.312, 22.217], [1.081, 1.584, 14.995], [1.573, 5.15, 17.958], [3.394, 2.532, 19.859], [8.652, 2.474, 23.319], [8.146, 7.696, 18.252], [5.529, 1.957, 15.673], [6.906, 1.18, 23.693], [0.053, 1.036, 16.873], [5.562, 0.328, 17.59], [1.557, 6.494, 19.468], [8.742, 5.126, 17.914], [4.308, 0.545, 13.115], [4.613, 2.389, 17.709], [6.079, 3.415, 13.202], [8.448, 3.8, 17.645], [5.214, 1.446, 16.888], [3.272, 8.97, 16.517], [0.185, 2.356, 17.389], [3.32, 7.709, 17.035], [3.32, 4.108, 16.186], [9.311, 2.772, 18.137], [0.322, 7.302, 15.933], [6.053, 1.389, 13.677], [4.999, 4.868, 18.094], [1.635, 6.944, 15.944], [2.991, 7.397, 18.34], [2.478, 0.389, 15.558], [2.731, 9.57, 15.418], [6.307, 5.818, 15.489], [8.152, 6.618, 16.374]]}, "structure_after_r2SCAN": {"cell_angstrom": [10.5, 10.5, 29.0], "elements": "O O O O O O Si Si O Si Si O Si Si O O O Si O O O O O Si O Si O O O O O O Si O O Si Si Si O Si O O O O Si O O O Si O O Si Si Si O Si O O O Si O Si O O O Si O O O Si O O O Hf O Hf O O Hf O O O O O Hf Hf O O O O O O Hf O Hf O O O O Hf O O O O O O Hf Hf Hf Hf O O Hf O O O Hf Hf O O O Hf O O O Hf Hf Hf O Hf O O O Hf Hf O O Hf O O O O O Hf O O O O B B O B B O O B In O O O O B O In", "tags": "01001011010111000000111110000110010111011001010100001110001000111111111121122112221212221211211211112221111212112222212221212222212112111211211111111111111111111111", "positions_angstrom": [[6.141, 8.973, 7.552], [-0.023, 2.988, 11.828], [9.391, 1.949, 9.311], [10.166, 5.298, 6.505], [1.018, 7.687, 10.035], [6.963, 2.756, 8.664], [8.317, 3.2, 9.43], [2.064, 9.211, 12.578], [1.742, 6.793, 5.733], [4.41, 8.543, 10.666], [8.683, 5.002, 7.112], [9.13, 0.587, 11.401], [7.617, 3.718, 12.532], [5.587, 7.429, 15.232], [5.403, 3.307, 6.706], [3.148, 7.397, 7.91], [1.824, 9.548, 8.234], [3.17, 6.574, 6.506], [3.683, 3.306, 8.684], [4.172, 9.455, 9.301], [5.815, 8.956, 11.356], [8.364, 2.384, 13.166], [9.208, 7.136, 11.105], [3.597, 3.381, 10.307], [4.469, 6.985, 10.29], [0.199, 6.823, 6.256], [8.494, 9.266, 6.828], [4.538, 7.1, 5.777], [6.724, 8.22, 5.256], [3.797, 1.867, 10.785], [1.365, 4.202, 13.719], [7.877, 6.436, 6.89], [0.592, 8.653, 8.822], [2.218, 3.941, 10.927], [10.077, 9.801, 9.305], [9.056, 0.426, 9.78], [0.303, 7.173, 11.384], [6.361, 8.814, 12.879], [7.638, 0.006, 9.066], [7.941, 6.497, 11.859], [5.2, 8.108, 13.835], [3.407, 5.007, 6.757], [8.854, 4.558, 8.685], [0.649, 5.67, 11.797], [5.357, 8.448, 6.194], [8.287, 5.171, 12.767], [4.016, 9.436, 6.537], [2.584, 2.23, 13.117], [8.147, 7.855, 6.046], [7.968, 3.675, 6.426], [6.979, 1.038, 6.718], [7.304, 10.127, 7.539], [3.222, 1.158, 12.123], [5.381, 5.696, 10.159], [7.067, 10.108, 13.47], [4.506, 4.257, 7.673], [0.11, 7.644, 7.658], [5.345, 5.358, 8.586], [7.474, 7.61, 12.916], [3.329, 9.028, 7.985], [9.567, 7.525, 5.278], [6.842, 2.643, 7.054], [7.76, 3.423, 10.937], [10.542, 1.065, 13.659], [3.257, 8.475, 11.792], [9.695, 1.689, 12.46], [4.761, 4.382, 10.875], [2.327, 9.512, 14.136], [6.834, 6.054, 10.77], [1.116, 4.146, 12.088], [0.738, 8.258, 12.522], [1.994, 0.122, 11.757], [10.596, 3.782, 23.342], [1.648, 5.17, 15.49], [5.713, 8.148, 18.726], [10.594, 10.472, 21.817], [5.345, 9.354, 21.53], [7.172, 5.682, 19.692], [5.376, 6.329, 19.157], [5.344, 6.632, 21.331], [5.345, 4.102, 21.521], [7.093, 3.783, 23.34], [0.52, 3.486, 15.983], [8.844, 9.357, 21.524], [5.287, 1.527, 19.252], [7.094, 5.221, 21.811], [10.597, 6.588, 23.282], [10.592, 1.339, 23.294], [6.983, 2.595, 19.249], [1.844, 9.352, 21.525], [10.64, 5.453, 19.721], [10.13, 6.426, 15.202], [1.844, 7.88, 22.914], [3.755, 0.174, 19.752], [3.285, 4.028, 18.006], [8.845, 4.107, 21.528], [4.356, 7.113, 16.217], [7.502, 3.652, 16.479], [10.511, 8.676, 15.922], [6.944, 9.351, 17.806], [5.352, 1.381, 21.333], [8.844, 6.634, 21.328], [3.592, 9.028, 23.344], [7.0, 10.544, 19.659], [6.746, 8.349, 15.938], [10.51, 0.529, 19.606], [5.642, 4.061, 15.825], [1.844, 2.633, 22.919], [9.032, 6.504, 19.188], [5.344, 7.881, 22.917], [8.605, 10.576, 17.718], [1.853, 10.222, 17.975], [10.597, 5.219, 21.811], [3.595, 6.586, 23.286], [1.849, 6.629, 21.328], [10.593, 9.029, 23.341], [3.594, 10.466, 21.816], [10.541, 9.807, 17.559], [7.094, 6.589, 23.285], [7.095, 9.03, 23.343], [8.846, 1.387, 21.333], [2.028, 1.164, 19.24], [1.846, 4.1, 21.524], [1.477, 2.726, 18.029], [3.596, 3.78, 23.341], [3.596, 5.218, 21.811], [8.844, 7.884, 22.913], [5.346, 2.635, 22.915], [3.597, 1.338, 23.286], [8.579, 1.46, 19.195], [1.841, 1.38, 21.336], [0.155, 7.952, 18.864], [3.507, 5.482, 19.63], [7.095, 10.472, 21.818], [1.383, 2.02, 14.703], [1.807, 5.397, 17.564], [3.594, 2.706, 19.499], [8.845, 2.634, 22.92], [8.334, 7.84, 17.842], [5.634, 1.94, 15.344], [7.099, 1.34, 23.293], [0.229, 1.254, 16.554], [5.663, 0.416, 17.299], [1.73, 6.722, 19.118], [8.864, 5.263, 17.493], [4.471, 0.426, 12.806], [4.757, 2.514, 17.339], [6.21, 3.549, 13.345], [8.572, 3.928, 17.26], [5.297, 1.501, 16.567], [3.536, 9.284, 16.177], [0.324, 2.566, 17.097], [3.526, 8.075, 16.787], [3.447, 4.223, 15.804], [9.427, 2.934, 17.83], [0.488, 7.518, 15.417], [6.146, 1.385, 13.416], [5.183, 4.971, 17.652], [1.794, 7.15, 15.273], [3.003, 7.772, 18.008], [2.819, 0.897, 15.492], [2.904, 10.064, 15.252], [6.37, 5.948, 15.193], [8.283, 6.757, 15.967]]}, "run_times": ["melt and quench of 2 cells with the learned potential PET-MAD, 64 runs (164 atoms): 2,029 to 5,369 s each on 4 vCPUs (AMD EPYC, Intel Xeon).", "r²SCAN relaxation, 127 runs (164 atoms): 110 to 740 s each on 16 vCPUs (AMD EPYC, Intel Xeon).", "HSE06 single point, 4 runs (164 atoms): 589 to 679 s each on 16 vCPUs (AMD EPYC)."]}